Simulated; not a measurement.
{"formula": "SrLaAgTe2Se", "space_group": "Cmcm", "property": "electric field gradients and quadrupole couplings", "method": {"name": "r²SCAN+rVV10", "program": "dft", "known_error": "In our tests on 74 crystals, 83 quadrupole couplings of various elements lay typically 10% from the measured ones, and within 25% four times in five, though small ones can be far off."}, "notes": ["The gradients are for atoms at rest. Vzz is the tensor's principal value of largest size. A coupling is the size of eQVzz/h, for the isotope's tabulated quadrupole moment Q (Stone, IAEA, INDC(NDS)-0833, 2021).", "Spin–orbit coupling is left out, which can move the gradients at and beside Te. In our tests it moved some heavy elements' by next to nothing, and Bi's in Bi₂Se₃ by over half.", "The remaining notes are on the crystal's structure and ground state.", "r²SCAN+rVV10 puts Cu's and Ag's filled d levels too high, so such a compound's gap is typically 0.6 to 1.1 eV too narrow, and can close.", "With spin–orbit coupling a gap in r²SCAN+rVV10 is usually too narrow, so it needn't be nearer the real one than the gap without."], "caution": "Some of these results are doubtful; see the notes after them.", "values": {"sites": {"Ag": {"Vzz_1e21_V_per_m2": -1.78, "asymmetry": 0.81}, "Sr": {"Vzz_1e21_V_per_m2": -2.16, "asymmetry": 0.26, "isotope": "87Sr", "quadrupole_coupling_size_MHz": 15.9, "highest_NQR_line_MHz": 2.64}, "La": {"Vzz_1e21_V_per_m2": -2.17, "asymmetry": 0.57, "Vzz_axis": "at 27° to its shortest bond (to Se)", "isotope": "139La", "quadrupole_coupling_size_MHz": 10.8, "highest_NQR_line_MHz": 2.23}, "Te": {"Vzz_1e21_V_per_m2": 16.4, "asymmetry": 0.13}, "Se": {"Vzz_1e21_V_per_m2": -11.2, "asymmetry": 0.95}}}, "structure": {"cell": {"a": 4.475, "b": 14.593, "c": 11.16}, "sites": [["Ag", "4c", 0, 0.4773, 0.25], ["Sr", "4c", 0, 0.7359, 0.25], ["La", "4a", 0, 0, 0], ["Te", "8f", 0, 0.3497, 0.0643], ["Se", "4c", 0, 0.0831, 0.25]], "relaxed_in": "r²SCAN+rVV10", "starting_structure": "a calculated one from the Open Quantum Materials Database"}, "ground_state": {"method": "r²SCAN+rVV10", "program": "dft", "energy_above_hull_meV_per_atom": 32, "magnetic_order": "none"}, "notes_on_the_results": {"notes": ["Where the asymmetry is near 1, Vzz's sign and axis say little."]}, "run_times": {"this_property": ["r²SCAN+rVV10 single point with electric field gradients (12 atoms, 120 k-points): 33 s on 4 vCPUs (AMD EPYC)."]}}